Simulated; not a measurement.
{"formula": "CaMgS2", "space_group": "P4/mmm", "property": "band gap", "method": {"name": "HSE06, without phonons or spin–orbit coupling, but for the values that name the coupling", "program": "dft", "known_error": "In our tests on 150 semiconductors to which it gave 1 to 4 eV, HSE06 missed the measured gap by 0.3 eV on average, and was up to about 1 eV too narrow in ionic ones."}, "caution": "The crystal's structure or ground state is in some doubt; see the notes after the results.", "values": {"band_gap_eV": 3.15, "gap_type": "indirect", "valence_top_at": "Γ", "conduction_bottom_at": "M", "least_direct_gap_eV": 3.27, "least_direct_gap_at": "Γ", "band_gap_with_spin_orbit_eV": 3.12}, "structure": {"cell": {"a": 3.877, "c": 5.48}, "sites": [["Ca", "1a", 0, 0, 0], ["Mg", "1d", 0.5, 0.5, 0.5], ["S", "1b", 0, 0, 0.5], ["S", "1c", 0.5, 0.5, 0]], "relaxed_in": "r²SCAN", "starting_structure": "a calculated one from the Open Quantum Materials Database"}, "ground_state": {"method": "r²SCAN", "program": "dft", "energy_above_hull_meV_per_atom": 80, "band_gap_eV": 2.82, "magnetic_order": "none"}, "notes_on_the_results": {"notes": ["The gap with spin–orbit coupling is HSE06's, less the 0.03 eV that the coupling takes from the gap in r²SCAN on this structure.", "The remaining notes are on the crystal's structure and ground state.", "Another structure of this formula, one from the Materials Project in space group R-3m, lies 51 meV per atom below the crystal."]}, "run_times": {"this_property": ["HSE06 single point with band energies (4 atoms, 108 k-points, bands at 1 k-point): 9 s on 16 vCPUs (AMD EPYC).", "r²SCAN+SOC single point with band energies (4 atoms, 108 k-points, with a search for the band edges over many further k-points): 9 s on 4 vCPUs (AMD EPYC).", "Together these used 3.0 vCPU-minutes.", "Of these, the runs added for a study of the band edges with spin–orbit coupling (methods run: r²SCAN+SOC) used 36 vCPU-seconds.", "A calculation may also rest on runs that weren't added for it."]}}